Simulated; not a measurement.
{"formula": "Li2(OH)I", "space_group": "Pnma", "property": "point defect", "of": {"defect": "I vacancy"}, "method": {"name": "r²SCAN supercell at one k-point, searched from several starting structures in PBEsol, corrected for its size, and set against HSE06's band edges", "program": "VASP 6.6.1, with our DFT code for the band edges and the permittivity, and pydefect 0.10.1 for the correction", "known_error": "Seven anion vacancies' levels were 0.6 eV from measured ones on average; formation energies were 0.5 eV off for Schottky and Frenkel pairs, nearly all in halides, and a like calculation of neutral oxygen vacancies was 0.8 eV off."}, "notes": ["Charges from +1 to −1 were calculated, in a supercell of 80 atoms whose images lie 12.3 Å apart. There, at one mean-value k-point, away from Γ, VASP relaxed six defect structures with PBEsol, and then, with r²SCAN, the best at each charge that the defect held. A relaxation stops, often at its first step in the second functional, once it is predicted to gain under 4 meV more in the first or 8 meV in the second, and that gain is counted. One that runs out of steps may have up to 50 meV left. The size correction (after Kumagai and Oba) uses a static permittivity of 4.3 to 5.0 by axis.", "The remaining notes are on the crystal's structure and ground state.", "The gap in r²SCAN is typically 20 to 30% too narrow, by our tests.", "With spin–orbit coupling a gap in r²SCAN is usually too narrow, so it needn't be nearer the real one than the gap without."], "caution": "Some of these results are doubtful; see the notes after them.", "structure": {"cell": {"a": 10.335, "b": 5.556, "c": 6.664}, "sites": [["Li", "8d", 0.1095, 0.0004, 0.061], ["O", "4c", 0.4804, 0.25, 0.4177], ["H", "4c", 0.4499, 0.25, 0.2804], ["I", "4c", 0.3258, 0.25, 0.9154]], "relaxed_in": "r²SCAN", "starting_structure": "a calculated one from the Materials Project"}, "values": {"host_band_gap_eV": 5.45, "stable_charges": [1, 0, -1], "transition_levels": [{"charges": "+1/0", "above_valence_band_eV": 3.9, "below_conduction_band_eV": 1.55}, {"charges": "0/-1", "above_valence_band_eV": 5.02, "below_conduction_band_eV": 0.43}], "formation_energy_with_fermi_level_at_valence_band_top_eV": {"+1": -1.24, "0": 2.66, "-1": 7.68}, "formation_energy_with_fermi_level_in_mid_gap_eV": 1.49, "growth_for_these_energies": {"favours_the_defect": "most", "chemical_potentials_from_elements_at_0_K_eV": {"I": -1.17}, "in_equilibrium_with": ["H₂ gas at 1000 K and 1 bar", "solid Li₂O from the Materials Project"]}, "opposite_growth": {"chemical_potentials_from_elements_at_0_K_eV": {"I": -1.06}, "in_equilibrium_with": ["I₂ gas at 1000 K and 1 bar"], "adds_to_formation_energy_eV": 0.11}, "unpaired_electrons": {"+1": 0, "0": 1, "-1": 0}, "capture_of_a_carrier": {"charge_before": 0, "captures": "hole", "zero_phonon_line_eV": 3.9, "relaxation_energy_eV": 1.02, "mean_phonon_energy_meV": 48, "huang_rhys_factor": null, "classical_barrier_to_nonradiative_capture_eV": 2.04, "emission_peak_if_radiative_eV": 2.88, "emission_width_at_300_K_eV": 0.61}}, "ground_state": {"method": "r²SCAN", "program": "our DFT code", "energy_above_hull_meV_per_atom": 0, "magnetic_order": "none"}, "notes_on_the_results": {"notes": ["Aligned by the mean electrostatic potential, HSE06's valence-band top lies 0.39 eV below r²SCAN's, and its conduction-band bottom 0.08 eV above r²SCAN's, whose gap is 4.97 eV with the supercell's settings. These values leave out spin–orbit coupling, which narrows the ground state's gap by 0.24 eV. Unless it is said below, a deep level stays put while those edges move, so its depth changes by that edge's shift.", "At a charge of +1, its nearest H (at first 2.75 Å away) moves about 0.05 Å outwards, and its 4 nearest Li (at first 2.81 Å away) move about 0.6 Å outwards. At a charge of 0, with one unpaired electron and 54% of the atoms' spin on four Li, its nearest H (at first 2.75 Å away) moves by under 0.05 Å on average, and its 4 nearest Li (at first 2.81 Å away) move about 0.1 Å inwards. At a charge of −1, its nearest H (at first 2.75 Å away) moves about 0.15 Å inwards, and its 4 nearest Li (at first 2.81 Å away) move about 0.4 Å inwards.", "At a charge of 0 the defect can capture a hole from the valence-band top, which frees 3.90 eV. The atoms then move, by 6.4 amu^½ Å in mass-weighted distance, and give 1.02 eV to phonons, so the emission peaks at 2.88 eV. Of that relaxation, 0.29 eV is the correction for the cell's size, mostly for the ions' polarisation beyond it. The motion and its forces are only those within the cell. By the forces that set off that motion, the phonons' mean energy is 48 meV, and so the Huang–Rhys factor is 21. That makes the band 0.52 eV wide at half its height in the cold, and 0.61 eV at 300 K. The two states' parabolas cross 2.0 eV up, which is the classical barrier to capture without light. Any error in HSE06's gap passes into these energies. Stiff modes rule the phonons' mean energy, and far softer ones the atoms' motion, so that Huang–Rhys factor can't be trusted. The hole is taken from its band's edge, though by this method it first traps itself in this crystal, by 0.71 eV, which would lower the zero-phonon line by as much. In our tests in GaN, this method's emission peaks were 0.15 to 0.9 eV too low.", "H₂, I₂ and O₂ are taken as no richer than at 1000 K and 1 bar, and all else is at 0 K. With the Fermi level less than 1.24 eV above the valence-band top its energy is below zero, so it would form until it had pushed the Fermi level back.", "HSE06 often makes so wide a gap too narrow, by a few tenths of an eV or, in the widest, by over 2 eV, so levels may lie further from one edge or both than is given, and one just inside the true gap may be missed. The edges' error also passes into the formation energies of charged states, and of those with a shallow or localised carrier.", "The remaining notes are on the crystal's structure and ground state.", "The competing phase LiI in space group P6_3mc has its ions in tetrahedra, and isn't the usual form, which is rock salt."]}, "run_times": {"this_property": ["Our DFT code, r²SCAN single point (20 atoms, 24 k-points): 11 s on 4 vCPUs (AMD EPYC).", "Our DFT code, HSE06 single point with band energies (20 atoms, 18 k-points, bands at 2 k-points): 52 s on 16 vCPUs (AMD EPYC).", "Our DFT code, r²SCAN single point with band energies (20 atoms, 64 k-points, bands at 4 k-points): 17 s on 4 vCPUs (AMD EPYC).", "Our DFT code, r²SCAN DFPT Γ-point phonons, permittivity and Born charges with their ground state (20 atoms, 24 k-points, further k-points of its own for the field's response): 28 s on 16 vCPUs (AMD EPYC).", "pydefect, finite-size charge corrections, 7 runs: 2 to 3 s each on 4 vCPUs, summing to 18 s.", "Its runs, timed or not, include those on the perfect crystal, and any on an element, but not those behind its hull of competing phases."]}}